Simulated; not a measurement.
{"material": "amorphous SiO₂/largely crystalline HfO₂ with an oxide layer of 50% Nb and 50% W", "family": "dipole layers between amorphous silica and largely crystalline hafnia", "design": {"dopant": "W", "codopant": "Nb", "share": 50}, "added_cations_1e14_per_cm2": {"Nb": 3.63, "W": 3.63}, "method": "Learned potentials made this structure. NEP89 quenched the two films, and PET-MAD relaxed them, and then, with every mass set to 25 u, melted the middle of the stack at 5000 K, held it at 3200 K for 4.5 ps, cooled it to 1400 K in 9 ps and then to 100 K, and relaxed it. r²SCAN at 500 eV (PAW, Γ point, dipole correction) then relaxed it for up to 12 steps, towards 0.12 eV/Å. Atoms tagged 0 stayed where the potentials put them, and those tagged 2 moved as one body. The undoped stacks' and crystalline oxides' values were calculated beforehand in the DFT code, with the same PAW files. A threshold shift is the vacuum step of a blank, which is the same stack with a layer of HfO₂, less this stack's.", "check_against_measurements": "This method missed its check: for six elements, differences between mean shifts were 0.32 V off, where 0.25 was allowed and predicting no change gives 0.44. That supports a large change's direction, and not its size. The other quantities are unchecked. No measured shift was compared for Nb. No measured shift was compared for W.", "limits": "There is no silicon channel, gate metal or fixed charge, and the layer was put at the interface by hand. The potentials have no explicit long-range electrostatics. PET-MAD's energies favour large dipoles more than r²SCAN's do, so it probably exaggerates differences between layers. The slab's free faces can set its gap. The melt's height is fixed by an assumed volume for each oxide, which the added thickness mostly repeats.", "note": "This is one small glass. Its step scatters from glass to glass by 0.6 to 1.2 V, depending on the layer, so only the mean of many is a prediction. A state's shares are as the DFT code divides it among the atoms, and another division would give other shares.", "zero_of_the_shifts": "The blank only adds HfO₂ to HfO₂, which should shift nothing, yet its vacuum step lies 0.26 ± 0.05 V from that of the stack with no layer, for an unknown cause. So the zero of these shifts is unsure by about that much, and those from the blank were mostly more negative than the measured ones. This layer's mean shift is negative from the blank and positive from the stack with no layer, so the calculation doesn't show which way it moves a threshold.", "threshold_shift_of_all_cells_V": {"mean": -0.251, "standard_error": 0.067, "cells": 125, "mean_from_the_stack_with_no_layer": 0.015}, "r2SCAN": {"vacuum_step_hafnia_less_silica_eV": -1.576, "slab_gap_eV": 3.222, "highest_filled_state_shares": {"O": 0.94, "Si": 0.0, "Hf": 0.05, "W": 0.0, "Nb": 0.0}, "lowest_empty_state_shares": {"O": 0.32, "Si": 0.0, "Hf": 0.04, "W": 0.26, "Nb": 0.38}, "threshold_shift_V": -0.008, "largest_force_left_eV_per_angstrom": 0.097, "dopants": {"Nb": {"effective_coordination_number": 5.26, "oxygen_bond_angstrom": 1.95, "share_of_its_oxygens_on_Si": 0.1, "share_of_its_oxygens_on_Hf": 0.55}, "W": {"effective_coordination_number": 4.11, "oxygen_bond_angstrom": 1.809, "share_of_its_oxygens_on_Si": 0.11, "share_of_its_oxygens_on_Hf": 0.39}}, "Si_O_Si_bridges": 46, "oxygens_on_one_Si": 4, "O_O_bonds": 0}, "structure_from_the_learned_potentials": {"cell_angstrom": [10.5, 10.5, 30.0], "elements": "O O Si O O O O Si O O O Si O O O Si O Si Si O O O O O O O Si O Si Si O O O Si O O Si O Si O Si O O O O Si O O Si O Si O O O O Si O O Si O O Si Si O O Si Si O Si Si O O O Hf O Hf O Hf Hf Hf Hf Hf O O O O O Hf O O O O O O O Hf O Hf O Hf O Hf O O Hf O Hf O Hf O O O Hf O O O O Hf O O O O O Hf O Hf Hf O O O Hf O Hf O O O O Hf O Hf O O O O O O O O O O W W O O O O O O Nb W Nb O O O Nb O O O O O Nb O W O", "tags": "011101100111100111110100110110010101000001100110000011000111101100001101111222121222221211121211222122211122121111222122121211211211111122222121111111111111111111111111111111", "positions_angstrom": [[8.967, 6.445, 8.196], [0.555, 2.916, 17.237], [1.156, 3.996, 11.946], [5.003, 6.796, 9.752], [9.405, 0.626, 8.082], [8.518, 6.164, 12.419], [9.006, 4.846, 10.213], [9.169, 3.607, 6.327], [5.308, 5.463, 5.368], [5.089, 4.928, 11.554], [8.018, 8.952, 12.322], [7.648, 7.44, 11.853], [3.328, 0.768, 11.26], [7.286, 8.563, 7.96], [1.901, 3.538, 7.609], [2.061, 10.276, 10.848], [8.56, 0.391, 10.626], [2.029, 4.34, 9.017], [9.71, 10.452, 9.544], [2.752, 9.438, 9.645], [4.008, 9.13, 7.449], [3.612, 4.708, 9.152], [6.119, 5.39, 7.801], [0.86, 5.498, 8.869], [4.849, 3.068, 13.377], [7.808, 0.902, 13.216], [3.455, 10.267, 8.444], [7.356, 3.785, 12.169], [3.357, 3.535, 13.922], [6.698, 5.622, 6.249], [3.082, 10.198, 5.287], [0.655, 0.36, 10.221], [2.336, 0.606, 7.62], [7.575, 10.463, 11.86], [7.866, 4.524, 5.902], [2.127, 3.113, 12.917], [9.377, 0.523, 6.455], [7.292, 7.122, 5.893], [1.704, 3.716, 6.006], [3.676, 7.601, 5.153], [1.979, 0.696, 6.026], [3.432, 5.151, 13.919], [6.091, 7.239, 12.201], [3.804, 6.419, 7.333], [4.608, 0.813, 8.967], [2.636, 6.29, 13.096], [5.409, 2.469, 10.892], [8.884, 2.026, 6.003], [8.414, 7.812, 8.87], [9.402, 3.874, 7.912], [4.685, 5.792, 8.524], [0.396, 0.261, 5.878], [1.572, 3.598, 10.405], [1.439, 5.57, 12.264], [2.661, 4.949, 5.444], [9.754, 5.168, 8.817], [0.123, 4.007, 5.645], [10.058, 3.837, 12.246], [5.724, 3.549, 12.055], [3.544, 7.01, 11.969], [7.732, 7.394, 10.252], [7.172, 8.71, 6.326], [8.714, 4.646, 11.788], [6.017, 0.028, 11.3], [8.358, 9.813, 5.957], [4.127, 9.036, 5.832], [3.829, 6.07, 5.75], [2.122, 2.226, 5.45], [4.935, 6.516, 11.349], [4.847, 0.986, 10.617], [5.762, 9.239, 5.66], [9.627, 8.845, 9.246], [5.898, 4.766, 16.516], [7.82, 0.886, 17.714], [3.801, 3.352, 17.91], [3.804, 9.418, 23.312], [0.302, 5.537, 24.792], [2.051, 1.582, 24.415], [3.369, 8.294, 19.562], [7.299, 4.174, 23.322], [5.322, 6.173, 20.794], [2.052, 6.834, 24.42], [9.042, 5.585, 22.84], [7.304, 7.982, 24.847], [9.04, 0.334, 22.829], [0.302, 7.98, 24.843], [7.857, 2.395, 16.183], [0.301, 4.171, 23.317], [7.225, 4.289, 21.233], [1.978, 9.834, 19.209], [6.702, 7.615, 17.73], [5.555, 8.304, 23.031], [7.236, 6.829, 20.846], [2.051, 5.584, 22.837], [4.023, 4.406, 21.126], [7.488, 8.379, 19.497], [7.299, 2.729, 24.844], [7.301, 9.42, 23.312], [9.048, 3.058, 23.028], [8.827, 5.546, 20.675], [9.051, 8.304, 23.028], [0.3, 9.419, 23.314], [7.296, 0.287, 24.786], [4.429, 1.618, 20.383], [7.579, 4.034, 17.327], [0.256, 9.854, 21.057], [9.047, 1.584, 24.414], [5.55, 3.058, 23.031], [2.014, 0.655, 20.666], [5.553, 5.586, 22.838], [5.91, 4.921, 19.1], [7.111, 1.575, 20.896], [0.266, 8.586, 19.04], [6.664, 2.524, 18.428], [3.803, 0.284, 24.785], [2.053, 3.055, 23.025], [0.302, 2.728, 24.838], [9.044, 0.659, 20.71], [5.549, 0.335, 22.827], [3.802, 7.979, 24.842], [9.014, 9.839, 19.039], [2.052, 8.305, 23.028], [7.494, 9.583, 21.222], [5.553, 6.833, 24.425], [5.421, 8.314, 20.028], [5.862, 3.035, 20.223], [5.55, 1.58, 24.415], [3.793, 6.243, 19.112], [3.644, 9.777, 21.127], [0.294, 0.287, 24.785], [5.611, 0.003, 20.681], [9.234, 1.824, 18.951], [2.226, 5.597, 20.683], [7.584, 7.871, 15.228], [9.339, 7.3, 19.769], [0.248, 1.956, 20.935], [7.298, 5.538, 24.802], [9.05, 6.835, 24.424], [3.798, 2.727, 24.844], [3.802, 4.171, 23.319], [2.049, 0.332, 22.832], [0.214, 4.607, 21.123], [3.802, 5.537, 24.794], [3.635, 7.066, 21.348], [2.932, 3.012, 15.415], [9.65, 8.003, 17.256], [3.431, 6.123, 16.476], [1.707, 7.959, 17.616], [8.476, 5.503, 16.229], [9.027, 4.425, 18.96], [9.539, 6.928, 15.848], [6.24, 8.496, 16.186], [10.008, 7.959, 14.294], [4.792, 8.173, 15.169], [9.908, 2.685, 14.604], [10.324, 0.18, 13.853], [1.892, 2.047, 19.126], [6.539, 10.296, 18.884], [0.947, 9.104, 13.88], [2.292, 2.445, 17.144], [0.241, 3.222, 19.372], [6.583, 10.236, 16.291], [2.001, 9.514, 15.304], [2.167, 7.42, 14.142], [4.457, 5.074, 17.636], [2.506, 0.787, 16.931], [1.523, 4.577, 19.054], [1.484, 7.368, 20.124], [1.647, 9.378, 12.13], [9.217, 0.309, 16.234], [2.953, 7.994, 16.272], [0.537, 6.109, 15.877], [9.022, 1.249, 14.686], [4.175, 8.657, 17.553]]}, "structure_after_r2SCAN": {"cell_angstrom": [10.5, 10.5, 30.0], "elements": "O O Si O O O O Si O O O Si O O O Si O Si Si O O O O O O O Si O Si Si O O O Si O O Si O Si O Si O O O O Si O O Si O Si O O O O Si O O Si O O Si Si O O Si Si O Si Si O O O Hf O Hf O Hf Hf Hf Hf Hf O O O O O Hf O O O O O O O Hf O Hf O Hf O Hf O O Hf O Hf O Hf O O O Hf O O O O Hf O O O O O Hf O Hf Hf O O O Hf O Hf O O O O Hf O Hf O O O O O O O O O O W W O O O O O O Nb W Nb O O O Nb O O O O O Nb O W O", "tags": "011101100111100111110100110110010101000001100110000011000111101100001101111222121222221211121211222122211122121111222122121211211211111122222121111111111111111111111111111111", "positions_angstrom": [[8.967, 6.445, 8.196], [0.452, 2.704, 16.978], [1.123, 4.014, 11.911], [5.028, 6.84, 9.696], [9.405, 0.626, 8.082], [8.455, 6.161, 12.408], [8.997, 4.851, 10.204], [9.169, 3.607, 6.327], [5.308, 5.463, 5.368], [5.129, 4.97, 11.482], [7.979, 8.985, 12.28], [7.615, 7.464, 11.846], [3.303, 0.835, 11.231], [7.286, 8.563, 7.96], [1.901, 3.538, 7.609], [2.058, 10.316, 10.83], [8.529, 0.395, 10.564], [2.022, 4.34, 9.014], [9.707, 10.448, 9.528], [2.751, 9.454, 9.649], [4.008, 9.13, 7.449], [3.6, 4.726, 9.166], [6.119, 5.39, 7.801], [0.86, 5.498, 8.869], [4.838, 3.106, 13.326], [7.744, 0.975, 13.079], [3.455, 10.267, 8.444], [7.347, 3.782, 12.148], [3.359, 3.62, 13.84], [6.698, 5.622, 6.249], [3.082, 10.198, 5.287], [0.641, 0.372, 10.208], [2.336, 0.606, 7.62], [7.535, 10.481, 11.782], [7.866, 4.524, 5.902], [2.104, 3.16, 12.894], [9.377, 0.523, 6.455], [7.292, 7.122, 5.893], [1.704, 3.716, 6.006], [3.676, 7.601, 5.153], [1.979, 0.696, 6.026], [3.464, 5.222, 13.719], [6.049, 7.297, 12.17], [3.804, 6.419, 7.333], [4.608, 0.813, 8.967], [2.612, 6.336, 12.935], [5.406, 2.497, 10.853], [8.884, 2.026, 6.003], [8.414, 7.812, 8.87], [9.402, 3.874, 7.912], [4.685, 5.792, 8.524], [0.396, 0.261, 5.878], [1.543, 3.577, 10.383], [1.397, 5.603, 12.152], [2.661, 4.949, 5.444], [9.754, 5.168, 8.817], [0.123, 4.007, 5.645], [10.034, 3.873, 12.247], [5.72, 3.581, 12.009], [3.506, 7.05, 11.805], [7.729, 7.392, 10.248], [7.172, 8.71, 6.326], [8.686, 4.655, 11.768], [5.976, 0.035, 11.257], [8.358, 9.813, 5.957], [4.127, 9.036, 5.832], [3.829, 6.07, 5.75], [2.122, 2.226, 5.45], [4.935, 6.554, 11.285], [4.827, 1.018, 10.597], [5.762, 9.239, 5.66], [9.633, 8.837, 9.248], [5.779, 4.661, 16.14], [7.664, 0.706, 17.388], [3.782, 3.245, 17.862], [3.601, 9.236, 22.94], [0.099, 5.355, 24.42], [1.848, 1.399, 24.044], [3.158, 8.124, 19.198], [7.096, 3.992, 22.95], [5.145, 6.034, 20.45], [1.849, 6.652, 24.048], [8.839, 5.402, 22.469], [7.101, 7.8, 24.475], [8.836, 0.151, 22.457], [0.098, 7.798, 24.471], [7.754, 2.278, 15.804], [0.098, 3.989, 22.946], [7.019, 4.12, 20.851], [1.732, 9.666, 18.83], [6.566, 7.447, 17.357], [5.351, 8.121, 22.66], [7.062, 6.684, 20.538], [1.848, 5.401, 22.465], [3.851, 4.241, 20.752], [7.292, 8.205, 19.154], [7.096, 2.547, 24.473], [7.098, 9.238, 22.941], [8.845, 2.876, 22.657], [8.615, 5.376, 20.319], [8.848, 8.122, 22.656], [0.097, 9.237, 22.942], [7.093, 0.105, 24.415], [4.291, 1.45, 19.986], [7.429, 3.952, 16.994], [0.045, 9.658, 20.716], [8.844, 1.401, 24.043], [5.347, 2.875, 22.659], [1.769, 0.43, 20.328], [5.35, 5.404, 22.467], [5.844, 4.836, 18.697], [6.921, 1.42, 20.478], [0.079, 8.354, 18.658], [6.529, 2.374, 17.999], [3.6, 0.102, 24.414], [1.85, 2.872, 22.654], [0.099, 2.545, 24.466], [8.838, 0.478, 20.36], [5.346, 0.152, 22.455], [3.599, 7.796, 24.471], [8.829, 9.652, 18.67], [1.849, 8.122, 22.656], [7.304, 9.427, 20.855], [5.35, 6.651, 24.053], [5.238, 8.146, 19.683], [5.661, 2.885, 19.772], [5.346, 1.398, 24.044], [3.656, 6.078, 18.78], [3.432, 9.614, 20.745], [0.09, 0.104, 24.413], [5.417, -0.157, 20.301], [9.07, 1.666, 18.619], [2.056, 5.413, 20.308], [7.474, 7.609, 14.822], [9.124, 7.102, 19.374], [0.032, 1.772, 20.619], [7.095, 5.355, 24.431], [8.847, 6.652, 24.052], [3.595, 2.544, 24.473], [3.599, 3.988, 22.947], [1.846, 0.149, 22.461], [0.017, 4.411, 20.73], [3.598, 5.354, 24.422], [3.443, 6.899, 20.996], [2.961, 3.214, 15.378], [9.566, 7.737, 16.851], [3.32, 6.02, 16.186], [1.617, 7.667, 17.389], [8.429, 5.223, 15.761], [8.855, 4.269, 18.596], [9.511, 6.661, 15.438], [6.195, 8.313, 15.792], [9.959, 7.754, 13.959], [4.672, 8.044, 14.886], [10.048, 2.533, 14.446], [10.137, 0.043, 13.643], [1.766, 1.908, 18.904], [6.364, 10.115, 18.508], [0.784, 9.097, 13.748], [2.245, 2.426, 16.999], [0.053, 3.033, 19.054], [6.582, 10.05, 15.887], [1.672, 9.417, 15.314], [2.138, 7.439, 13.999], [4.344, 4.952, 17.287], [2.61, 0.826, 16.628], [1.388, 4.376, 18.668], [1.276, 7.179, 19.813], [1.692, 9.414, 12.112], [9.194, 0.232, 16.04], [2.826, 7.908, 16.004], [0.508, 5.853, 15.52], [8.93, 1.276, 14.566], [4.01, 8.597, 17.276]]}, "run_times": ["melt and quench of 2 cells with the learned potential PET-MAD, 64 runs (174 atoms): 2,181 to 5,642 s each on 4 vCPUs (AMD EPYC, Intel Xeon).", "r²SCAN relaxation, 128 runs (174 atoms): 111 to 949 s each on 16 vCPUs (AMD EPYC, Intel Xeon).", "HSE06 single point, 4 runs (174 atoms): 442 to 530 s each on 16 vCPUs (AMD EPYC)."]}